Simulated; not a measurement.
{"film": "amorphous Ga–Zn oxide (Ga:Zn = 5:1)", "defect": "one added H", "method": "Plane-wave PAW DFT in VASP 6.6.1, with the potentials In_d, Ga_d_GW, Zn, O and H, at 450 eV, in a periodic amorphous cell of about 72 metal atoms, made self-consistent at the one k-point (¼, ¼, ¼). Each run begins with a rough one in PBEsol, which in a charged cell gives a BRMIX warning, as it starts from neutral atoms. Every run is a single point at a structure that r²SCAN relaxed in our DFT code, in a cell that a learned potential had quenched. A defect's structure is a minimum from a search about one site. It needn't be the lowest there, nor its charge the stable one. The cell has one defect for about 100 O, and a uniform background cancels any charge. Its O are matched to the perfect film's by the least movement, which also names any vacant site, and a distance from the defect is from the nearest of that site and its H. r²SCAN and LAK are meta-GGAs, and HSE06 is a screened hybrid. A shift is a core electron's binding energy, as XPS sees it, less its element's mean in the perfect cell. An initial-state shift has no hole, and is that of the depth of r²SCAN's 1s level, for the metals too. A shift with the hole comes from the cost in total energy of taking an electron from one atom's O 1s, In 3d, Ga 2p or Zn 2p shell and out of the cell, while the valence electrons relax, without spin, and the atoms and the other core electrons are held. That cost less the 1s level's depth is set against its mean over eight O, or two atoms of that metal, drawn at random from the perfect cell, and the difference is added to the initial-state shift. A defect's cell is aligned with the perfect one on the levels of the half of the atoms that lie furthest from the defect. The atoms described are any hydroxyl's O, the nearest metal to any H on metal and, where electrons are trapped, the nearby metal or pair of metals whose spheres gain most s electrons in r²SCAN. Beside an H, those must also match the metals that hold the electrons in our DFT code. If that leaves no O or no metal, the most changed one is added, which is that within 4 Å whose 1s level the defect moves most, up or down. In, Ga and Zn count as bonded to O within 2.65, 2.35 and 2.5 Å, and to H within 2.45, 2.2 and 2.25, and H to O within 1.3.", "film's_making": "The film is modelled by 8 cubic, periodic and stoichiometric cells of 174 atoms, with no surface and no hydrogen of their own. A learned potential cooled each from a melt, at 10 K/ps from 1,900 to 700 K, at no pressure. r²SCAN relaxed the cells to zero pressure, though a cube keeps a shear stress of about 1 GPa, and aged them: it put a vacancy (neutral, and +2) or a proton at each O, or a hydride beside each metal atom, relaxed, undid that and relaxed again, and kept any form that was over 0.04 eV lower with no O–O or metal–metal bond. A wider search can still find lower ones. A sputtered or ALD film isn't made so, and its structure may differ.", "known_errors": "An initial-state shift can have the wrong sign beside a defect: in our first 450 or so defects, r²SCAN's hole added 0.4 to 1.0 eV at a hydroxyl, and took 0.3 to 1.0 eV from a metal with trapped electrons, 0.2 ± 0.1 from a hydride's metal and 0.1 ± 0.2 from an O beside a vacancy. Beside a charged defect that was alone, with no free carriers, the shifts would be roughly 0.2 eV higher for each positive charge and lower for each negative one, which can be 100% of them, and that isn't added. The few drawn atoms leave the zero of the shifts with a hole unsure by about 0.04 eV, or 8% of a shift of 0.5 eV. In five defects' cells, a cutoff of 600 eV or four k-points moved r²SCAN's shifts by at most 0.01 eV, or 2% of their mean size. Between gases, such shifts were within about 5% of those of PySCF with all electrons, though each metal had only two or three gases. No larger cell was tried, and no second code has repeated a film.", "lab_check": "Against hydroxyls' measured O 1s shifts in eight crystalline hydroxides and oxyhydroxides, r²SCAN's were 14% (0.16 eV) off on average, mostly too small, which passes our bar of 25%. LAK's and HSE06's were 12% off. In amorphous InGaZnO₄, ZnGa₂O₄ and ZnAl₂O₄, seven separations of O 1s from a metal's line, less the same in that metal's own oxide, were 92% (0.23 eV) off in r²SCAN, which misses that bar, though the sources themselves scatter by 0.1 to 0.3 eV. The shifts of metal–metal bonds in GaSe and InSe had the right sign and were 33% too small, but are too few for a test. No shift at a vacancy or a hydride was checked.", "series": "XPS shifts: added H atoms in amorphous Ga–Zn oxide (Ga:Zn = 5:1)", "cell": {"name": "cell 3, site 147", "atoms_with_no_defect": "Ga60 Zn12 O102", "side_Å": 12.83, "film's_density_g/cm³": 5.2}, "charge": "−1", "hydrogen_is": "a hydroxyl", "atoms_within_4_Å_of_the_defect_or_described_below,_by_their_numbers_in_this_cell,_xyz_in_Å": "H 174: 0.00 0.00 0.00; O 86: 0.15 -0.18 0.98; O 72: -0.27 0.43 -1.47; Ga 27: 0.27 1.61 1.75; Ga 17: -0.66 -1.16 -2.08; Ga 41: -1.17 1.95 -1.20; Ga 54: -0.27 -1.86 1.80; O 139: -0.62 2.66 0.39; O 108: 1.11 -1.86 -1.92; Ga 39: 2.20 -1.87 -0.28; O 149: 2.03 1.87 1.10; O 146: -2.68 -0.33 1.56; O 147: 0.92 -2.93 0.64; O 103: 3.14 -0.29 -1.06; O 101: 1.45 2.53 -1.69; O 115: 2.85 -1.14 1.42; O 76: -2.96 1.43 -1.11; O 173: -1.64 -2.63 -1.67; O 111: -1.65 -2.95 1.06; Ga 58: 2.75 1.26 -1.95; O 156: -0.48 -1.04 3.45; Ga 25: 3.33 0.66 1.48; Ga 50: -3.59 0.94 0.59; Zn 65: 1.78 3.48 0.04; Ga 5: -0.86 2.89 3.55", "about_this_form": ["A wider search in r²SCAN has since found a lower form at this site and charge.", "Its H is bonded as at charge +1, and metals nearby trap the two further electrons. Except in Ga-rich films with no In, such forms nearly always lie over their site's form at +1 in HSE06, even with the Fermi level at the conduction edge.", "The film doesn't go back once this defect is undone, so its changes include a lasting rearrangement."], "atoms": [{"line": "O 1s of atom 86", "is": "a hydroxyl's O", "neighbours_(and_how_many_O_each_metal_has)": "Ga at 1.91 Å (5 O), Ga at 1.95 Å (3 O); H at 1.007 Å", "from_the_defect_Å": 1.01, "in_the_perfect_film": "Ga at 1.83 Å (4 O), Ga at 1.84 Å (4 O)", "moved_from_there_Å": 0.65, "initial-state_shift_in_r²SCAN_eV": 0.55, "of_which_the_change_from_the_perfect_film_eV": 0.55, "shift_with_the_hole_eV": {"r²SCAN": 0.92, "LAK": 1.05, "HSE06": 0.92}}, {"line": "Ga 2p of atom 27", "is": "a metal with a share of the trapped electrons", "neighbours": "O at 1.89, 1.94 and 1.95 Å; nearest metal Ga at 2.49 Å", "from_the_defect_Å": 2.39, "in_the_perfect_film": "O at 1.84, 1.85, 1.86 and 1.88 Å; nearest metal Ga at 3.03 Å", "moved_from_there_Å": 0.65, "s_electrons_gained_in_r²SCAN": 0.12, "initial-state_shift_in_r²SCAN_eV": 0.25, "of_which_the_change_from_the_perfect_film_eV": 0.19, "shift_with_the_hole_eV": {"r²SCAN": -0.14, "LAK": -0.13, "HSE06": -0.16}}, {"line": "Ga 2p of atom 5", "is": "a metal with a share of the trapped electrons", "neighbours": "O at 1.88, 1.92 and 1.95 Å; nearest metal Ga at 2.49 Å", "from_the_defect_Å": 4.66, "in_the_perfect_film": "O at 1.82, 1.85, 1.86 and 1.91 Å; nearest metal Ga at 3.08 Å", "moved_from_there_Å": 0.72, "s_electrons_gained_in_r²SCAN": 0.07, "initial-state_shift_in_r²SCAN_eV": 0.23, "of_which_the_change_from_the_perfect_film_eV": -0.29, "shift_with_the_hole_eV": {"r²SCAN": -0.16, "LAK": -0.17, "HSE06": -0.19}}], "other_atoms_within_4_Å": {"columns": "the atom (and its neighbours), its distance from the defect in Å, its initial-state shift in r²SCAN, and the change in that from the perfect film, in eV", "rows": ["O 72 (Ga2) 1.55 -0.03 0.58", "Ga 17 (4 O) 2.47 -0.09 0.33", "Ga 41 (4 O) 2.57 -0.03 0.31", "Ga 54 (5 O, was 4 O) 2.60 0.41 0.30", "O 139 (Ga2Zn) 2.76 -0.02 -0.08", "O 108 (Ga3) 2.90 -0.01 0.12", "Ga 39 (5 O) 2.90 0.27 0.20", "O 149 (Ga2Zn) 2.97 -0.02 -0.21", "O 146 (Ga2Zn) 3.12 0.23 -0.04", "O 147 (Ga3Zn) 3.13 0.56 0.28", "O 103 (Ga3) 3.33 0.29 0.17", "O 101 (Ga2Zn) 3.36 0.19 0.02", "O 115 (Ga3) 3.38 0.08 0.10", "O 76 (Ga3) 3.47 0.23 0.01", "O 173 (Ga2Zn2) 3.52 -0.15 0.30", "O 111 (Ga3Zn) 3.54 0.38 -0.07", "Ga 58 (4 O) 3.60 0.06 0.12", "O 156 (Ga2Zn) 3.64 -0.34 -0.22", "Ga 25 (4 O) 3.70 0.03 -0.03", "Ga 50 (4 O) 3.76 -0.19 -0.19", "Zn 65 (4 O) 3.91 -0.23 -0.15"]}, "initial-state_shifts_in_r²SCAN_of_the_cell's_101_O_other_than_a_hydroxyl's": {"mean_change_from_the_perfect_film_of_the_13_within_4_Å_eV": 0.07, "greatest_eV": {"here": 0.84, "at_the_same_sites_in_the_perfect_film": 0.97}, "number_over_+0.8_eV": {"here": 1, "at_the_same_sites_in_the_perfect_film": 2}}, "rough_addition_to_the_shifts_beside_the_defect_if_it_were_alone,_with_no_background_or_free_carriers,_as_a_point_charge_in_the_film's_calculated_static_permittivity_eV": -0.24, "mean_seconds_for_one_hole_on_16_vCPUs,_with_the_last_two_starting_from_r²SCAN's_orbitals": {"the start in PBEsol": 246, "r²SCAN": 346, "LAK": 331, "HSE06": 3383}, "run_times": ["r²SCAN ground state, with core levels and field gradients, in VASP, 2 runs (174 to 175 atoms): 424 to 633 s each on 16 vCPUs (AMD EPYC, Intel Xeon).", "single points with a core hole in r²SCAN, then LAK, then HSE06, in VASP, 3 runs (175 atoms): 3,457 to 5,803 s each on 16 vCPUs (AMD EPYC, Intel Xeon).", "LAK ground state, with core levels and field gradients, in VASP (175 atoms): 758 s on 16 vCPUs (AMD EPYC).", "HSE06 ground state, with core levels and field gradients, in VASP (175 atoms): 3,408 s on 16 vCPUs (Intel Xeon)."]}